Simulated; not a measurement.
{"film": "amorphous Sn–Zn oxide (Sn:Zn = 1:2)", "defect": "a proton", "series": "Protons in whole cells of amorphous oxides, from film to film", "method": "Plane-wave PAW DFT in our DFT code, at the one k-point (¼, ¼, ¼) and at the film's own fixed lattice. r²SCAN found the structures, with the middle of a smooth cutoff at 330 eV in the searches and then at 540 eV. HSE06, DD-PBE0 and HISS are single points at those structures, at 510 eV. DD-PBE0 has 1/ε∞ = 0.269 of exact exchange, by the film's calculated ε∞, and HISS is a double range-separated hybrid. An even number of electrons was relaxed without spin, and then tested for a lower magnetic state in r²SCAN, but not in the hybrids. \"HSE06, relaxed\" has each structure converged again in HSE06. The search alone was at the k-point (½, ½, ½). A site is named by the metals about its O in the perfect film. The proton was relaxed from three starts on every O, and from more on the lower ones, with no anneal of the film. The hydride was relaxed in holes throughout the cell, and again about the lowest. A minimum or a hop wasn't kept if its atoms that move over 0.5 Å are 20 or more, and form a chain across the cell, and so join their own images. A glass can relax for good when it's disturbed. So at low or limiting minima the defect was undone and the film relaxed, and any gain of over 0.05 eV was added back there, and at each minimum that is nearer to that film than to the first. That test can miss a gain, so a low site may still owe some of its depth to one. It can also find a gain that a form hadn't taken, which puts that form too high. At −1, H was also searched throughout the cell as a hydroxyl beside two electrons that metals trap, mostly by drawing two metals together as the O between them made way, or by making room for a lone pair on any Sn, Sb or Ge. That search was at (¼, ¼, ¼), and passed over any form whose undoing left the glass itself lower. Each such form has its own correction for images. It had no hops, so how fast it arises is unknown. The table's energies are r²SCAN single points at 540 eV on the search's structures. An O's lowest minimum may also be one that the search for hops came upon, and the low sites were searched hardest. The cell's lowest were relaxed again at 540 eV. A formation energy has the Fermi level at the same method's conduction edge, with the atoms at rest, counts O from ½O₂ and H from ½H₂, and has Kumagai and Oba's correction for a charge's images, as the mean over the cell's converged structures at that charge. The level is the Fermi level at which the lowest forms that were found at the two charges tie, wherever they lie in the cell. It's counted from that edge, so one in the gap is negative. Lengths, charges and harmonic wavenumbers are r²SCAN's. A metal counts as bonded to O and to H within 2.6 and 2.35 Å for Sn and 2.5 and 2.25 Å for Zn. A bond to O is broken or made if it passes that by 0.15 Å on both sides.", "film's_making": "The film is modelled by 6 cubic and periodic cells of 154 atoms, with no surface and no hydrogen of their own. They're fully oxidised (Sn at +4, Zn at +2), so no cation dopes them, and they have no carriers. A learned potential cooled each from a melt, at 30 K/ps from 1,900 to 700 K, at no pressure. Its cations began mixed at random, and cells so small can't show whether they would separate. 1 more of this film's cells was dropped for beginning to crystallise. r²SCAN relaxed the cells to zero pressure, though a cube keeps a shear stress, mostly of 1 to 2 GPa, and aged them: it put a vacancy (neutral, and +2) or a proton at each O, or a hydride beside each metal atom, relaxed, undid that and relaxed again, and kept forms that were over 0.04 eV lower with no O–O or metal–metal bond. A wider search can still find lower ones. A sputtered or ALD film isn't made so, and its structure may differ.", "known_errors": "The following tests are of the same methods in amorphous In–Ga–Zn oxides, and not in this film. In six cells of different compositions, r²SCAN's search for the proton went on with more starts at every O and about 70% more hops, which lowered the lowest site in one, by 0.06 eV. An anneal by a learned potential, of 32 ps at up to 900 K, then led to a deeper site in two, by 0.12 and 0.18 eV (9 and 15% of the long-range barrier), or in all six, by up to 0.5, if changes that span the cell count. None of those cells was of lowered density. Some of a site's depth in a hybrid may be a gain of the film's that r²SCAN lacks. The remaining tests were of defects at single sites in such films. Forms in five compositions were relaxed again in cells eight times as large, in r²SCAN at the lower cutoff and with no new search. Some bare vacancies then gave their electrons to the band, and fell by 0.4 to 1.5 eV (30% of r²SCAN's gap or more), so the small cell can hold forms that a film wouldn't. They were all three neutral ones whose filled level lay within 0.3 eV of the conduction edge, three of 13 from there to 0.7, and seven of nine at +1 within 0.6, but none of 13 deeper forms. With electrons kept at the defect, 39 levels moved by 0.05 eV (root mean square; 4% of that gap), and 81 formation energies by 0.06, but 20 others, in which more than five atoms move over 0.5 Å, by 0.18 (15%). At the same structures, 16 r²SCAN levels differed in VASP by 0.04 eV, and 40 formation energies by 0.07 (root mean squares; 3 and 5% of the gap). From each method's conduction edge, 29 levels lay on average 0.57 eV higher in r²SCAN than in the RPA with G₀W₀'s edge, and 0.40 higher in HSE06 (19 and 14% of G₀W₀'s gap). DD-PBE0's and HISS's differed from the RPA's by 2 and 5% of it (root mean squares), though their gaps are 17% wider. Those tests were made before the hydroxyl was searched at −1. With about twice the starts its energy stayed within 0.05 eV at 17 of 24 sites, fell at six, by up to 0.3 eV (about 25% of r²SCAN's gap), and rose at one, by 0.4. A site then also starts from the whole cell's other minima, which lowered about one in eight, by a median of 0.3 eV and up to 1.2. Others may be missed by as much. In cells eight times as large, 20 forms with two electrons trapped beside one H were relaxed again too. Five of the nine whose filled level lay over r²SCAN's conduction edge or within 0.3 eV of it gave them to the band, but none of 11 deeper ones. With their electrons kept, their levels moved by 0.05 eV (root mean square; 3% of r²SCAN's gap). With the hydroxyl, 13 r²SCAN levels differed in VASP by 0.02 eV (2% of the gap), and 11 lay on average 0.57 eV over the RPA's, HSE06's 0.36 over, DD-PBE0's 0.04 under and HISS's 0.06 over (19, 12, 1 and 2% of G₀W₀'s gap). The correction for images puts its whole charge at the H, which by a model of two point charges lowers its level by about 0.02 eV.", "lab_check": "Nothing that this method gives for defects in this film has been checked against measurements. Against six measured amorphous oxides with Sn or Mg, HSE06's gaps were on average 31% too narrow, and HISS's and DD-PBE0's 12 and 15% off (root mean squares). What follows is of the same method in oxides of In, Ga and Zn alone. We found no measured thermodynamic level or formation energy of this defect in an amorphous film, so those and their trends with composition are unchecked. r²SCAN and HSE06 make H a shallow donor in crystalline ZnO, In₂O₃ and β-Ga₂O₃, as H or muonium is observed to be, while DD-PBE0 and HISS put its (+1/−1) level 0.3 eV under β-Ga₂O₃'s conduction edge. In dense amorphous InGaZnO₄ each method makes the lowest H⁺ stabler than the lowest H⁻ up to the conduction edge, in all eight cells, and in HSE06 no neutral atom was stable at any of 58 sites, as measured carriers and muons imply. A hydroxyl beside two trapped electrons, which was searched after that check, is stabler than the cell's lowest H⁺ at the edge in one of them in DD-PBE0 and HISS, and in none in r²SCAN or HSE06. With no bar set, H⁻'s filled level there (at the 50 or so sites where it stood out from the valence band) was on average 27% shallower in HSE06 than a measured state that grows with H but may be OH's, and 3 to 6% deeper in HISS and DD-PBE0. Five of hydrogen's harmonic wavenumbers in crystalline ZnO and In₂O₃ were 5.3% from measured ones in r²SCAN (root mean square, with the stretches' anharmonicity taken out), which just misses our bar of 5%. HSE06's gap of amorphous InGaZnO₄ is 21% under measured ones, and DD-PBE0's and HISS's are 8 to 9% over.", "cell": {"name": "cell 1", "atoms": "Sn22 Zn44 O88", "side_Å": 12.36, "film's_density_g/cm³": 5.98, "defects_per_cm³": "5e+20"}, "table_in_r²SCAN": {"columns": "the O and its metals; and at its lowest minimum, H's distances to that O and to the next in Å, the furthest move of an atom of the film in Å, and the energy. Energies are in eV, over the table's lowest.", "rows": ["66 SnZn2 0.970 2.07 0.6 1.03", "67 SnZn3 0.972 1.99 0.7 0.98", "68 SnZn3 0.981 2.01 1.8 0.45", "69 SnZn3 1.053 1.48 0.4 1.30", "70 SnZn3 0.971 2.35 0.7 0.64", "71 Sn2Zn 0.990 1.85 0.2 0.82", "72 SnZn3 1.015 1.58 0.9 1.16", "73 Sn2Zn2 0.998 1.76 0.7 1.32", "74 SnZn3 1.017 1.67 1.9 0.98", "75 SnZn3 0.971 2.33 1.0 1.25", "76 Sn2Zn 0.970 2.46 0.2 0.83", "77 Sn2Zn 1.017 1.63 1.4 0.87", "78 SnZn3 0.968 2.38 0.6 0.98", "79 SnZn3 1.003 1.72 2.2 0.22", "80 SnZn3 0.971 2.06 1.2 0.95", "81 SnZn2 0.976 2.04 0.3 0.99", "82 Sn2Zn 0.977 2.09 0.3 1.03", "83 SnZn3 0.977 2.12 0.4 1.53", "84 Sn2Zn2 1.020 1.66 0.5 2.43", "85 Sn3Zn 0.983 2.06 0.4 0.75", "86 Sn2Zn2 0.981 1.94 0.5 1.83", "87 Sn2Zn 1.007 1.75 0.5 1.43", "88 SnZn2 0.976 2.05 0.4 1.00", "89 SnZn2 0.978 1.71 1.6 0.00", "90 SnZn3 0.975 2.28 1.8 0.95", "91 Sn2Zn2 0.970 2.34 0.7 1.05", "92 Zn4 0.985 1.75 0.5 0.44", "93 SnZn2 0.980 2.01 0.7 0.03", "94 SnZn2 1.011 1.65 0.2 1.15", "95 SnZn3 0.968 2.30 0.6 1.05", "96 SnZn2 0.970 2.09 0.3 1.04", "97 SnZn2 0.997 1.84 0.5 0.82", "98 SnZn3 0.997 1.79 0.8 1.86", "99 SnZn3 0.994 1.65 0.4 0.74", "100 Sn2Zn 1.059 1.42 0.4 0.60", "101 SnZn3 0.975 2.18 0.5 0.97", "102 SnZn3 0.970 2.81 1.7 0.82", "103 SnZn3 1.023 1.53 0.5 0.84", "104 SnZn2 1.038 1.62 0.7 0.66", "105 Sn2Zn2 0.988 1.93 0.5 1.43", "106 SnZn3 0.997 1.65 0.8 0.77", "107 SnZn3 1.007 1.59 0.7 0.91", "108 SnZn2 1.001 1.60 0.5 0.73", "109 SnZn3 1.015 1.53 0.8 1.15", "110 Zn3 0.996 1.85 0.8 0.41", "111 SnZn4 0.981 2.04 0.3 0.72", "112 Zn4 0.964 2.25 0.8 1.03", "113 Sn2Zn2 0.972 2.23 0.4 1.25", "114 Sn2Zn2 0.991 1.98 0.8 1.40", "115 SnZn3 0.973 2.62 0.8 1.41", "116 Sn2Zn2 1.017 1.56 0.8 0.89", "117 Sn2Zn2 0.993 1.71 0.5 1.25", "118 Sn2Zn 0.968 2.44 0.8 0.71", "119 Sn2Zn2 0.974 2.24 0.3 1.19", "120 Sn2Zn2 1.014 1.59 0.7 1.71", "121 Sn2Zn 0.982 2.08 0.5 1.28", "122 Sn2Zn2 1.001 1.72 1.0 1.05", "123 Zn4 0.991 1.70 1.6 0.30", "124 Sn2Zn 1.003 1.65 0.6 1.15", "125 Sn2Zn2 0.993 1.65 0.3 1.42", "126 SnZn2 1.009 1.62 1.0 0.54", "127 Sn3 0.975 2.29 0.3 1.02", "128 SnZn3 1.017 1.62 0.6 0.48", "129 Sn2Zn 0.979 2.04 0.6 0.68", "130 SnZn3 1.005 1.67 0.6 0.85", "131 Sn2Zn 1.014 1.59 0.7 1.13", "132 SnZn2 0.968 2.52 0.2 0.94", "133 Sn2Zn 0.987 1.98 0.8 1.12", "134 Sn2Zn2 0.985 1.87 0.9 1.11", "135 Sn2Zn2 1.003 1.63 0.8 0.88", "136 Sn3Zn 0.998 1.71 0.4 0.90", "137 Sn2Zn2 0.977 1.91 0.3 1.37", "138 Zn4 0.979 2.19 1.8 0.53", "139 SnZn3 0.973 2.08 1.4 1.17", "140 Sn3Zn 0.970 2.46 0.7 1.52", "141 SnZn2 0.970 2.26 0.2 0.48", "142 SnZn3 0.992 1.64 0.7 0.81", "143 Sn2 0.973 2.23 0.5 0.75", "144 Sn3Zn 0.981 1.94 1.0 1.40", "145 SnZn2 0.968 2.38 0.5 0.97", "146 Sn2Zn2 1.010 1.59 0.7 0.88", "147 SnZn3 0.995 1.76 0.9 0.94", "148 Sn3 1.010 1.73 0.6 1.49", "149 Sn2Zn 0.989 1.76 0.6 0.65", "150 Sn2Zn2 0.975 2.05 0.3 1.41", "151 Sn2Zn2 0.998 1.72 0.7 1.26", "152 SnZn2 1.026 1.50 0.5 0.55", "153 SnZn3 0.995 1.78 0.6 1.14"], "mean_eV": 0.99, "standard_deviation_eV": 0.39, "mean_by_metals_eV": {"Zn4": "0.57 at 4 sites", "SnZn2": "0.73 at 15 sites", "Sn2Zn": "0.95 at 13 sites", "SnZn3": "0.97 at 28 sites", "Sn3Zn": "1.14 at 4 sites", "Sn2Zn2": "1.32 at 19 sites"}}, "cell's_gap_eV": {"r²SCAN": 1.38, "HSE06": 2.49, "DD-PBE0": 3.38, "HISS": 3.44, "HSE06, relaxed": 2.54}, "lowest_at_charge_+1": [{"site": "O 89 (SnZn2)", "its_metals_in_the_perfect_film_(and_how_many_O_each_has)": "Zn at 1.93 Å (4 O), Sn at 2.01 Å (6 O), Zn at 2.13 Å (4 O)", "hydrogen_is": "a hydroxyl", "hydrogen": [{"nearest_O_Å": 0.978, "next_O_Å": 1.72, "between_those_O_Å": 2.66, "nearest_O's_metals": "Sn at 2.04 Å (6 O), Zn at 2.15 Å (5 O)", "Bader_charge_e": 0.6}], "H's_wavenumbers_cm⁻¹": [3425, 1017, 825], "film's_change": {"furthest_move": "Zn by 1.63 Å", "move_over_0.5_Å": "2 Zn and 3 O", "bonds_broken": "4 Zn–O", "bonds_made": "2 Zn–O"}, "atoms_within_3.5_Å_xyz": "H 0.00 0.00 0.00; O -0.74 0.61 0.19; O 0.99 -1.40 0.03; O 1.66 0.67 1.74; Zn -0.02 1.62 1.95; Sn -0.72 2.25 -1.03; Sn 1.31 -1.26 2.09; Zn 1.91 -0.96 -1.77; Sn -0.26 -2.62 -0.90; O -0.65 1.02 -2.61; O 1.32 2.60 -1.29; O -0.54 -0.76 3.06; O -2.05 -1.90 -1.57; O 0.56 -1.84 -2.66; Zn -2.04 -0.23 -2.58; O -0.38 3.20 0.74; Zn -2.94 -1.77 0.26", "formation_energy_eV": {"r²SCAN": -1.32, "HSE06": -1.2, "DD-PBE0": -0.83, "HISS": -0.94, "HSE06, relaxed": -1.15}}, {"site": "O 89 (SnZn2)", "its_metals_in_the_perfect_film_(and_how_many_O_each_has)": "Zn at 1.93 Å (4 O), Sn at 2.01 Å (6 O), Zn at 2.13 Å (4 O)", "hydrogen_is": "a hydroxyl", "hydrogen": [{"nearest_O_Å": 0.978, "next_O_Å": 1.7, "between_those_O_Å": 2.65, "nearest_O's_metals": "Sn at 2.04 Å (6 O), Zn at 2.14 Å (5 O)", "Bader_charge_e": 0.6}], "H's_wavenumbers_cm⁻¹": [3411, 1025, 836], "film's_change": {"furthest_move": "Zn by 1.59 Å", "move_over_0.5_Å": "3 Zn and 4 O", "bonds_broken": "5 Zn–O", "bonds_made": "2 Zn–O"}, "atoms_within_3.5_Å_xyz": "H 0.00 0.00 0.00; O -0.73 0.62 0.20; O 1.01 -1.37 0.01; O 1.70 0.71 1.72; Zn -0.01 1.64 1.94; Sn -0.69 2.25 -1.02; Sn 1.35 -1.23 2.07; Zn 1.91 -0.89 -1.78; Sn -0.22 -2.61 -0.92; O -0.62 1.03 -2.61; O -0.53 -0.73 3.02; O 1.36 2.58 -1.28; O -2.01 -1.91 -1.59; O 0.59 -1.81 -2.68; Zn -2.00 -0.24 -2.61; O -0.34 3.22 0.72; Zn -2.92 -1.77 0.23; O -3.30 -0.14 1.13", "formation_energy_eV": {"r²SCAN": -1.31, "HSE06": -1.1, "DD-PBE0": -0.71, "HISS": -0.69, "HSE06, relaxed": -1.06}}, {"site": "O 89 (SnZn2)", "its_metals_in_the_perfect_film_(and_how_many_O_each_has)": "Zn at 1.93 Å (4 O), Sn at 2.01 Å (6 O), Zn at 2.13 Å (4 O)", "hydrogen_is": "a hydroxyl", "hydrogen": [{"nearest_O_Å": 0.984, "next_O_Å": 1.75, "between_those_O_Å": 2.71, "nearest_O's_metals": "Sn at 2.05 Å (6 O), Zn at 2.21 Å (6 O)", "Bader_charge_e": 0.6}], "H's_wavenumbers_cm⁻¹": [3321, 1026, 916], "film's_change": {"furthest_move": "Zn by 1.48 Å", "move_over_0.5_Å": "4 Zn and 3 O", "bonds_broken": "7 Zn–O", "bonds_made": "4 Zn–O"}, "atoms_within_3.5_Å_xyz": "H 0.00 0.00 0.00; O 0.93 0.23 -0.22; O -1.46 -0.61 0.74; Sn 0.94 1.87 -1.45; Zn -1.27 -2.26 -0.13; Zn -1.15 2.28 0.64; Zn 1.70 1.35 1.51; O -0.23 1.48 2.23; O -1.08 2.10 -1.28; Sn -0.81 -0.42 2.70; O -0.33 -2.27 -1.97; O 0.95 2.87 0.33; O 1.15 -1.08 2.65; Zn -0.34 -0.62 -3.01; O 1.01 0.69 -3.05; O 2.85 -1.86 -0.34", "formation_energy_eV": {"r²SCAN": -1.27, "HSE06": -1.08, "DD-PBE0": -0.69, "HISS": -0.65, "HSE06, relaxed": -1.04}}, {"site": "O 89 (SnZn2)", "its_metals_in_the_perfect_film_(and_how_many_O_each_has)": "Zn at 1.93 Å (4 O), Sn at 2.01 Å (6 O), Zn at 2.13 Å (4 O)", "hydrogen_is": "a hydroxyl", "hydrogen": [{"nearest_O_Å": 0.981, "next_O_Å": 1.76, "between_those_O_Å": 2.72, "nearest_O's_metals": "Sn at 2.06 Å (6 O), Zn at 2.20 Å (5 O)", "Bader_charge_e": 0.6}], "H's_wavenumbers_cm⁻¹": [3377, 1014, 886], "film's_change": {"furthest_move": "Zn by 1.49 Å", "move_over_0.5_Å": "3 Zn and 2 O", "bonds_broken": "5 Zn–O", "bonds_made": "3 Zn–O"}, "atoms_within_3.5_Å_xyz": "H 0.00 0.00 0.00; O 0.93 0.21 -0.21; O -1.50 -0.54 0.75; Sn 0.98 1.90 -1.39; Zn -1.28 -2.21 -0.10; Zn -1.44 2.02 0.63; Zn 1.67 1.28 1.56; O -1.04 2.15 -1.21; O -0.28 1.52 2.19; Sn -0.83 -0.40 2.73; O -0.33 -2.25 -1.94; Zn -0.31 -0.59 -2.98; O 1.15 -1.02 2.65; O 1.29 2.87 0.37; O 1.01 0.74 -3.01; O 2.88 -1.86 -0.32; Sn 1.48 -2.88 -1.26", "formation_energy_eV": {"r²SCAN": -1.24, "HSE06": -1.04, "DD-PBE0": -0.66, "HISS": -0.63, "HSE06, relaxed": -1.04}, "notes": ["Converging it again in HSE06 moved an atom by 0.4 Å, to the same structure as another site, so the two count once in relaxed HSE06."]}], "lowest_H⁻_at_charge_−1,_from_154_starts": [{"hydrogen_is": "H on metal", "hydrogen": [{"nearest_O_Å": 2.521, "its_metals": "Zn at 1.65 Å (3 O), Zn at 1.71 Å (3 O)", "Bader_charge_e": -0.43}], "H's_wavenumbers_cm⁻¹": [1664, 918, 478], "film's_change": {"furthest_move": "Zn by 1.17 Å", "move_over_0.5_Å": "2 Zn and 1 O", "bonds_broken": "3 Zn–O", "bonds_made": "1 Sn–O and 2 Zn–O"}, "atoms_within_3.5_Å_xyz": "H 0.00 0.00 0.00; Zn 0.32 -1.45 0.71; Zn 0.05 1.66 0.40; O -0.81 -1.54 -1.82; O 1.37 1.58 1.82; O 0.99 2.27 -1.28; O 0.18 -1.04 2.63; Zn -2.79 0.99 -0.27; O -1.75 2.31 0.84; O -2.91 -0.58 0.70; Zn -2.17 -2.11 -0.56; O 1.36 -2.75 -0.37; O -1.29 -2.61 1.12; O 1.45 -0.15 -2.78; Zn 2.68 1.37 -0.93; Sn 1.12 -2.07 -2.26; O 3.26 -0.24 0.08; Sn -1.98 -1.15 2.59", "formation_energy_eV": {"r²SCAN": 0.42, "HSE06": 0.38, "DD-PBE0": 0.02, "HISS": 0.14, "HSE06, relaxed": 0.33}}, {"hydrogen_is": "H on metal", "hydrogen": [{"nearest_O_Å": 2.506, "its_metals": "Zn at 1.65 Å (3 O), Zn at 1.70 Å (3 O)", "Bader_charge_e": -0.43}], "H's_wavenumbers_cm⁻¹": [1672, 902, 470], "film's_change": {"furthest_move": "Zn by 1.16 Å", "move_over_0.5_Å": "2 Zn and 1 O", "bonds_broken": "1 Zn–O", "bonds_made": "1 Sn–O and 1 Zn–O"}, "atoms_within_3.5_Å_xyz": "H 0.00 0.00 0.00; Zn 0.30 -1.47 0.69; Zn 0.04 1.66 0.37; O -0.80 -1.55 -1.80; O 1.35 1.60 1.81; O 0.99 2.29 -1.29; O 0.16 -1.05 2.61; Zn -2.80 0.97 -0.28; O -1.77 2.31 0.81; O -2.91 -0.59 0.70; O 1.37 -2.75 -0.36; Zn -2.18 -2.13 -0.57; O 1.48 -0.14 -2.75; O -1.32 -2.63 1.11; Zn 2.67 1.37 -0.95; Sn 1.14 -2.07 -2.25; O 3.27 -0.23 0.06; Sn -1.99 -1.14 2.58; Zn 2.85 0.26 2.00", "formation_energy_eV": {"r²SCAN": 0.45, "HSE06": 0.43, "DD-PBE0": 0.06, "HISS": 0.19, "HSE06, relaxed": 0.37}}], "level_(+1/−1)_with_H⁻_alone_at_−1,_from_the_conduction_edge_eV": {"r²SCAN": 0.87, "HSE06": 0.79, "DD-PBE0": 0.42, "HISS": 0.54, "HSE06, relaxed": 0.74}, "methods_agree_on_its_sign": true, "lowest_hydroxyls_beside_two_trapped_electrons_at_charge_−1,_from_402_starts": [{"hydrogen_is": "a hydroxyl", "hydrogen": [{"nearest_O_Å": 0.977, "next_O_Å": 1.75, "between_those_O_Å": 2.56, "nearest_O's_metals": "Zn at 1.89 Å (4 O), Zn at 1.99 Å (4 O)", "Bader_charge_e": 0.62}], "trapped_electrons": {"of_the_highest_filled_level": "Sn with 4 O has 21% (and gains 0.82 e), Zn with 3 O has 15% (and gains 0.25 e)", "closest_of_those_metals": "Sn–Zn at 2.52 Å, against 2.94 in the perfect film"}, "H's_wavenumbers_cm⁻¹": [3447, 928, 753], "film's_change": {"furthest_move": "O by 1.65 Å", "move_over_0.5_Å": "2 O and 2 Zn", "bonds_broken": "4 Zn–O", "bonds_made": "3 Zn–O"}, "atoms_within_3.5_Å_xyz": "H 0.00 0.00 0.00; O 0.15 -0.73 -0.63; O -1.19 1.25 0.29; Sn -2.29 0.12 -1.00; Zn 0.23 -2.50 0.03; O -0.71 -0.34 2.46; Zn 1.86 -0.79 -1.64; Sn -0.85 1.63 2.25; Zn -0.95 2.72 -1.00; O 1.43 1.63 2.16; Zn 2.81 0.54 1.24; O 3.04 0.59 -0.74; O 1.02 2.90 -1.00; Zn -2.40 -1.17 2.09; O 2.20 -2.47 -0.83; O -1.73 1.64 -2.55", "formation_energy_eV": {"r²SCAN": 0.07, "HSE06": -0.28, "DD-PBE0": -0.67, "HISS": -0.79, "HSE06, relaxed": -0.32}, "notes": ["Here, in r²SCAN, the highest filled level lies over the conduction edge or within 0.3 eV of it, so in a larger cell the band may take its electrons.", "The film doesn't go back once this form is undone, but in r²SCAN stays 0.22 eV over where it began, which could hide a gain of its own."]}, {"hydrogen_is": "a hydroxyl", "hydrogen": [{"nearest_O_Å": 1.007, "next_O_Å": 1.48, "between_those_O_Å": 2.47, "nearest_O's_metals": "Zn at 1.92 Å (4 O), Zn at 2.06 Å (4 O), Zn at 2.08 Å (3 O)", "Bader_charge_e": 0.65}], "trapped_electrons": {"of_the_highest_filled_level": "Sn with 4 O has 21% (and gains 0.88 e), Zn with 3 O has 15% (and gains 0.29 e)", "closest_of_those_metals": "Sn–Zn at 2.63 Å, against 3.39 in the perfect film"}, "H's_wavenumbers_cm⁻¹": [2840, 1184, 1013], "film's_change": {"furthest_move": "O by 2.13 Å", "move_over_0.5_Å": "1 O, 1 Sn and 1 Zn", "bonds_broken": "2 Sn–O and 1 Zn–O", "bonds_made": "2 Zn–O"}, "atoms_within_3.5_Å_xyz": "H 0.00 0.00 0.00; O -0.23 -0.61 0.77; O 0.36 0.58 -1.31; Zn -0.87 -2.36 -0.09; Zn 1.47 -1.68 1.33; Zn -0.94 0.03 2.44; Sn 0.23 2.54 -1.23; Sn -0.10 -0.59 -2.81; O 1.71 2.46 0.20; O -0.94 2.87 0.43; O -0.01 -2.43 -1.91; O 2.45 -1.92 -0.39; O -2.11 -0.45 -2.33", "formation_energy_eV": {"r²SCAN": 0.18, "HSE06": -0.13, "DD-PBE0": -0.52, "HISS": -0.53, "HSE06, relaxed": -0.18}, "notes": ["The film doesn't go back once this form is undone, but in r²SCAN stays 1.88 eV over where it began, which could hide a gain of its own."]}, {"hydrogen_is": "a hydroxyl", "hydrogen": [{"nearest_O_Å": 0.967, "next_O_Å": 2.02, "between_those_O_Å": 2.75, "nearest_O's_metals": "Zn at 1.98 Å (5 O), Zn at 2.02 Å (4 O)", "Bader_charge_e": 0.57}], "trapped_electrons": {"of_the_highest_filled_level": "Sn with 4 O has 15% (and gains 0.72 e), Sn with 5 O has 11% (and gains 0.46 e)", "closest_of_those_metals": "Sn–Sn at 2.97 Å, against 3.40 in the perfect film"}, "H's_wavenumbers_cm⁻¹": [3684, 816, 712], "film's_change": {"furthest_move": "O by 1.99 Å", "move_over_0.5_Å": "1 O", "bonds_broken": "2 Sn–O", "bonds_made": "2 Zn–O"}, "atoms_within_3.5_Å_xyz": "H 0.00 0.00 0.00; O 0.76 -0.37 0.47; O -0.67 -0.33 -1.88; Zn 0.53 -2.34 0.10; Zn 0.76 0.00 2.42; Zn -2.21 -1.20 -1.05; Sn 1.39 -0.45 -2.33; O 0.50 2.76 0.43; O -1.40 -2.50 0.31; Zn -1.24 1.37 -2.39; Sn 1.66 2.31 -1.25; O -0.79 1.32 2.81; O -3.23 -0.01 0.03; O 1.45 -2.41 -1.71; O 0.11 -1.76 2.99", "formation_energy_eV": {"r²SCAN": 0.23, "HSE06": 0.03, "DD-PBE0": -0.34, "HISS": -0.29, "HSE06, relaxed": -0.02}}], "that_level_with_the_lower_of_H⁻_and_a_hydroxyl_beside_two_trapped_electrons_eV": {"r²SCAN": 0.7, "HSE06": 0.46, "DD-PBE0": 0.08, "HISS": 0.07, "HSE06, relaxed": 0.42}, "methods_agree_on_that_one's_sign": true, "note_on_it": "In r²SCAN it rests on a shallow trap, whose electrons the band may take in a larger cell.", "notes": ["The defect was undone at 57 minima of charge +1, and the film gained under 0.05 eV at each."], "run_times": ["rough r²SCAN relaxations of a search, in our DFT code, 177 runs (154 to 155 atoms): 64 to 2,335 s each on 4 vCPUs (AMD EPYC, Intel Xeon).", "r²SCAN single points at the search's sites, with the search for lower states, in our DFT code, 5 runs (155 atoms): 13 to 103 s each on one H100.", "r²SCAN relaxation and single point, in our DFT code, 17 runs (154 to 155 atoms): 152 to 571 s each on 8 vCPUs (AMD EPYC, Intel Xeon).", "single points in HSE06, DD-PBE0, HISS, with the search for lower states, in our DFT code, 23 runs (154 to 155 atoms): 35 to 65 s each on one H100.", "HSE06 relaxation and single point, in our DFT code, 15 runs (154 to 155 atoms): 20 to 35 s each on one H100.", "single points in r²SCAN, HSE06, DD-PBE0, HISS, with the search for lower states, in our DFT code (154 atoms): 136 s on one H100.", "single points in HSE06, with the search for lower states, in our DFT code (154 atoms): 33 s on one H100.", "the whole cell's rough r²SCAN force constants, by finite differences, in our DFT code, 16 runs (155 atoms): 107 to 151 s each on one H100.", "r²SCAN saddle search and single point, in our DFT code, 8 runs (155 atoms): 163 to 428 s each on 8 vCPUs (AMD EPYC, Intel Xeon).", "HSE06 saddle search and single point, in our DFT code, 8 runs (155 atoms): 26 to 29 s each on one H100.", "the molecule H₂ in each method, in our DFT code (2 atoms): 237 s on 8 vCPUs (Intel Xeon).", "r²SCAN force constants by finite differences, in our DFT code, 13 runs (155 atoms): 160 to 693 s each on 8 vCPUs (AMD EPYC, Intel Xeon)."]}